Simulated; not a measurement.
{"formula": "Be2Ge2AsP3", "space_group": "C2", "property": "point defect", "of": {"defect": "As on P's site", "site": ["P", "4c", 0.2499, 0.2571, 0.7739]}, "method": {"name": "HSE06 supercell at one k-point, with the atoms held where r²SCAN left them after a search in PBEsol, and corrected for its size", "program": "VASP 6.6.1, with our DFT code for the band gap and the permittivities, and pydefect 0.10.1 for the correction", "known_error": "This sort of defect wasn't checked systematically, but donors' levels deeper than 0.1 eV were 0.3 eV from measured ones on average, and anion vacancies' 0.5 eV."}, "notes": ["VASP then ran HSE06 on one of the defect's structures and on the perfect cell, with the atoms held. Those are the states that were stable in r²SCAN or might become so, and the hybrid hasn't tested any other charge. The valence-band top is the perfect cell's highest level, moved by r²SCAN's step from its k-point to the true top, and the gap of 1.5 eV is HSE06's by our DFT code.", "An electron that might trap itself beside it wasn't sought. Only the nearest neighbours are listed, so longer bonds may be left out."], "structure": {"cell": {"a": 11.739, "b": 5.235, "c": 5.241, "beta": 116.47}, "sites": [["Be", "4c", 0.1283, 0, 0.87], ["Ge", "4c", 0.1265, 0.513, 0.3815], ["As", "2a", 0, 0.2265, 0], ["P", "2b", 0, 0.7838, 0.5], ["P", "4c", 0.2499, 0.2571, 0.7739]], "relaxed_in": "r²SCAN", "starting_structure": "a calculated one from the Open Quantum Materials Database"}, "values": {"host_band_gap_eV": 1.48, "stable_charges": [0], "transition_levels": []}, "ground_state": {"method": "r²SCAN", "program": "our DFT code", "energy_above_hull_meV_per_atom": 4, "magnetic_order": "none"}, "notes_on_the_results": {"notes": ["Charges from +2 to −2 were calculated, in a supercell of 48 atoms whose images lie 9.8 Å apart. There, at one mean-value k-point, away from Γ, VASP relaxed 16 defect structures with PBEsol, and then, with r²SCAN, the best at each charge that the defect held. A relaxation stops, often at its first step in the second functional, once it is predicted to gain under 4 meV more in the first or 8 meV in the second, and that gain is counted. One that runs out of steps may have up to 50 meV left. The size correction (after Kumagai and Oba) uses a static permittivity of 11.0 to 11.3 by axis. Of two sites it is on the one that is lowest at a charge of 0, by 0.03 eV in PBEsol. Its other charges were started only there, and on another site its levels may differ.", "The defect is neutral at every Fermi level, with no level found in the gap. No positive state was found to be stable in the gap. No negative state was found to be stable in the gap.", "Counting from the valence-band top, the study from r²SCAN's energies, in the same gap, has no level in the gap.", "At a charge of 0, it has 2 Be at 2.24 Å and 2 Ge at 2.41 Å, where P had 2 Be at 2.18 Å and 2 Ge at 2.34 Å.", "The remaining notes are on the crystal's structure and ground state.", "At its size, the gap in r²SCAN is typically 20 to 40% too narrow, by our tests, and can be under half the real one."]}, "run_times": {"this_property": ["Our DFT code, r²SCAN single point, 2 runs (8 atoms): 6 s (72 k-points) and 11 s (245 k-points) on 4 vCPUs (AMD EPYC).", "Our DFT code, HSE06 single point with band energies (8 atoms, 5×5×5 k-mesh, bands at 3 k-points): 60 s on 16 vCPUs (AMD EPYC).", "Our DFT code, r²SCAN single point with band energies (8 atoms, 128 k-points, bands at 4 k-points): 6 s on 4 vCPUs (AMD EPYC 9R45).", "Our DFT code, r²SCAN DFPT Γ-point phonons, permittivity and Born charges with their ground state (8 atoms, 147 k-points, 9×9×9 k-mesh for the density and further k-points of its own for the field's response): 51 s on 16 vCPUs (AMD EPYC).", "pydefect, finite-size charge corrections, 12 runs: 2 to 4 s each on 4 vCPUs (AMD EPYC), summing to 35 s.", "Its runs, timed or not, include those on the perfect crystal, and the semilocal search for the defect's structures."]}}